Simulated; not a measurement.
{"formula": "Sc2Pd5Au", "space_group": "Pbam", "property": "relaxed structure and formation energy", "method": {"name": "r²SCAN", "program": "dft", "known_error": "On alloys and other crystals with few anions or none in our tests, it missed measured formation enthalpies by 0.05 eV per atom and volumes by 1.5% on average. Its competing phases and elements may have used any of our builds. Put on one zero, their energies agreed within 0.13 meV per atom in nine of ten, but about one magnetic run in fifty ended in another state."}, "notes": ["A learned potential took the relaxation's first steps, and DFT finished it. No distortion of lower symmetry was looked for, except any that an order of spins or orbitals brings, so the crystal may be unstable against one.", "The values with spin–orbit coupling rest on a further run, with no atom moved. All the others leave it out.", "The hull is built from a list of measured and predicted phases of these elements, in the same method. Most of those were relaxed by a learned potential and then loosely by DFT, which in a few left the potential's cell as it was.", "In our tests the cohesive energies of 22 transition metals missed by 0.4 eV per atom on average, and a compound carries its elements' errors in proportion.", "The states at the Fermi level are averaged over about 0.1 eV.", "A label such as Pd1 counts that element's sites, in the structure's order.", "The formation energy is relative to hcp Sc (ferromagnetic in r²SCAN, unlike the real metal; the moments lower that metal by about 40 meV per Sc atom), fcc Pd (ferromagnetic in r²SCAN, unlike the real metal; the moments lower that metal by about 10 meV per Pd atom) and fcc Au.", "Our list of phases has no other structure of this formula, so none was compared."], "values": {"formation_energy_eV_per_atom": -0.896, "energy_above_hull_meV_per_atom": 0, "cohesive_energy_eV_per_atom": 4.89, "band_gap_eV": 0.0, "states_at_fermi_level_per_eV_per_atom": 0.22, "unenhanced_sommerfeld_coefficient_mJ_per_K2_per_mol_of_atoms": 0.52, "density_g_per_cm3": 10.66, "volume_Å3_per_atom": 15.95, "magnetic_order": "none", "formation_energy_with_spin_orbit_eV_per_atom": -0.898, "band_gap_with_spin_orbit_eV": 0.0, "states_at_fermi_level_with_spin_orbit_per_eV_per_atom": 0.22, "dimensions_of_bonding": 3, "is_polar": false, "nearest_neighbours_Å": {"Sc–Pd": 2.77, "Pd–Au": 2.81, "Pd–Pd": 2.81}, "neighbours": {"Sc": "10 Pd at 2.77 to 2.86 Å and 2 Au at 2.90 Å [cuboctahedron]", "Pd1": "6 Pd (2 at 2.81 and 4 at 2.85 Å), 4 Sc at 2.82 Å and 2 Au at 2.82 Å [cuboctahedron]", "Pd2": "4 Sc (2 at 2.77 and 2 at 2.86 Å), 2 Au at 2.81 Å and 6 Pd (2 at 2.82 and 4 at 2.85 Å) [cuboctahedron]", "Pd3": "4 Sc (2 at 2.79 and 2 at 2.81 Å), 7 Pd (1 at 2.81, 4 at 2.82 and 2 at 2.85 Å) and 1 Au at 2.82 Å [cuboctahedron]", "Au": "8 Pd (4 at 2.81 and 4 at 2.82 Å) and 4 Sc at 2.90 Å [cuboctahedron]"}, "shortest_distances_of_other_pairs_Å": {"Sc–Sc": 3.9}, "lowest_mixture_of_other_formulas": [{"formula": "ScPd3", "space_group": "Pm-3m", "share_of_atoms": 0.5, "formation_energy_eV_per_atom": -0.867, "structure_is_from": "the Materials Project"}, {"formula": "ScPd2Au", "space_group": "P4/mmm", "share_of_atoms": 0.5, "formation_energy_eV_per_atom": -0.866, "structure_is_from": "OQMD"}], "energy_above_that_mixture_meV_per_atom": -29}, "structure": {"cell": {"a": 5.633, "b": 11.26, "c": 4.023}, "sites": [["Sc", "4g", 0.2344, 0.1299, 0], ["Pd", "2b", 0, 0, 0.5], ["Pd", "4g", 0.2427, 0.3759, 0], ["Pd", "4h", 0.0123, 0.7501, 0.5], ["Au", "2d", 0, 0.5, 0.5]], "relaxed_in": "r²SCAN", "before_relaxation": {"source": "a calculated one from the Alexandria database", "space_group": "Pbam", "cell": {"a": 5.666, "b": 11.33, "c": 4.082}, "sites": [["Sc", "4g", 0.2349, 0.1299, 0], ["Pd", "2b", 0, 0, 0.5], ["Pd", "4g", 0.243, 0.3759, 0], ["Pd", "4h", 0.012, 0.7503, 0.5], ["Au", "2d", 0, 0.5, 0.5]]}}, "notes_on_the_results": {"notes": ["The relaxed crystal is itself among the listed phases, one from OQMD.", "No lower state came from starting with parallel spins."]}, "run_times": {"relaxation_and_ground_state": ["The learned potential PET-MAD, first guess at the structure, which DFT may not use (16 atoms): 16 s on 4 vCPUs (AMD EPYC).", "r²SCAN single point, 2 runs (16 atoms): 16 s (32 k-points, spin-polarised) and 19 s (140 k-points, light settings) on 4 vCPUs.", "r²SCAN single point, 3 runs (16 atoms): from 8 s (378 k-points) to 11 s (140 k-points, spin-polarised, light settings) on 16 vCPUs (AMD EPYC), summing to 30 s.", "r²SCAN relaxation (16 atoms, 140 k-points, 5 steps): 14 s on 16 vCPUs (Intel Xeon).", "r²SCAN single point with band energies (16 atoms, 180 k-points, bands at 170 k-points): 24 s on 16 vCPUs (AMD EPYC).", "r²SCAN single point with density of states (16 atoms, 72 k-points, 576-point k-mesh for the density of states): 15 s on 16 vCPUs (AMD EPYC).", "r²SCAN+SOC single point with density of states (16 atoms, 72 k-points, 576-point k-mesh for the density of states): 46 s on 16 vCPUs (AMD EPYC).", "Together these used 38 vCPU-minutes."]}}